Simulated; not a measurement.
{"material": "amorphous Zn₆₉In₃₁ oxide", "family": "amorphous oxide semiconductors", "design": {"base": "Zn", "second": "In", "second_percent": 31, "third": null, "third_percent": 0, "fourth": null, "fourth_percent": 0}, "nominal_atomic_percent": {"In": 14.39, "O": 53.6, "Zn": 32.02}, "method": "One cell of this glass, which learned potentials quenched from the melt and DFT then relaxed. One cell's values scatter about the glass's. Springs kept the hot anions from pairing. So fast a quench leaves more disorder than a real glass has, and the composition may really crystallise or unmix. VASP then calculated the cells in r²SCAN+rVV10 at one k-point, without spin. A cell counts as relaxed if no force is over 0.15 eV/Å. A learned potential proposes how the ions follow a strain or a field, and directions in which it slides are pinned. That can leave one cell's modulus a fifth too high. The moduli are Voigt's averages, an upper bound. Neighbours are counted within 1.32 times the cation's usual distance to its three nearest anions, and their means are over the cations. The mean bond length averages each kind of bond's median. The formation energy is from the elements' crystals and molecules, whose runs had their own cutoff and k-meshes, with no correction. The electrons' responses are plain r²SCAN's. ε∞ is from our DFT code, by perturbation theory on a 3×3×3 mesh, with the cells as VASP had relaxed them. The ions' part of κ is VASP's, with Born charges from a finite field at one k-point. The spectrum is VASP's, of independent electrons on a 3×3×3 mesh, with the empty bands raised by HSE06's shift. Tauc's line is fitted where α is 30,000 to 200,000 per cm, and no gap is given where it ends well below the cells' lowest transitions. The index is at 633 nm, from our DFT code's ε∞, with that spectrum's dispersion.", "check_against_measurements": {"summary": "Against measurements on dense films and bulk glasses of oxides and oxynitrides, this method's mean error, and its root-mean-square error in a change, were: density 1% low and 5% (45 cases); Young's modulus 18% low and 21% (29 cases); index 1% high and 3% (34 cases); dielectric constant κ 3% low and 37% (76 cases); Tauc gap 13% low and 23% (31 cases, and 1 with no value). Over amorphous materials of all sorts, they were 1% high and 2% for 50 bond lengths, and 1% high and 13% for 53 coordination numbers. No formation energy or thermal conductivity was compared. Those cases had ε∞ from VASP's finite field at one k-point, so the index and κ with our DFT code's ε∞ haven't been compared with measurements.", "properties": {"density": {"bar": "met", "least_change_taken_as_resolved": "12%"}, "Young's modulus": {"bar": "missed, with an error in a change of 21% (23% among films), against a bar of 11% and 64% for predicting no change", "least_change_taken_as_resolved": "26%"}, "refractive index": {"bar": "missed, with an error in a change of 4.1% among films, against a bar of 3.5% and 19% for predicting no change", "least_change_taken_as_resolved": "7%"}, "dielectric constant κ": {"bar": "missed, with an error in a change of 37% (45% among films), against a bar of 15% and 90% for predicting no change", "least_change_taken_as_resolved": "57%"}, "mean bond length": {"bar": "missed, with an error in a change of 2.7% among films, against a bar of 2% and 22% for predicting no change", "least_change_taken_as_resolved": "4%"}, "mean coordination number": {"bar": "missed, with an error in a change of 13% (15% among films), against a bar of 10% and 69% for predicting no change", "least_change_taken_as_resolved": "17%"}}}, "atoms_in_the_cell": {"In": 14, "O": 52, "Zn": 31}, "density_g_per_cm3": 6.077, "youngs_modulus_gpa": 94.185, "mean_coordination": 4.533, "mean_bond_length_angstrom": 2.045, "formation_energy_ev_per_atom": -1.6, "static_dielectric_constant": 13.779, "refractive_index": 2.273, "bulk_modulus_gpa": 108.312, "shear_modulus_gpa": 34.753, "electronic_dielectric_constant": 4.608, "hse06_gap_between_levels_at_gamma_ev": 1.817, "failures": [], "structure_from_the_learned_potential": {"cubic_cell_side_angstrom": 10.719, "positions_angstrom": {"In": [[2.513, 9.169, 2.657], [7.673, 8.61, 3.554], [7.294, 6.195, 6.644], [9.123, 0.254, 1.556], [4.059, 1.527, 4.343], [0.851, 4.263, 0.005], [4.836, 7.453, 8.317], [6.033, 3.537, 1.594], [3.145, 1.494, 0.576], [9.882, 3.954, 3.276], [2.222, 9.771, 8.087], [4.808, 7.036, 2.722], [7.785, 9.413, 7.1], [4.77, 9.469, 5.57]], "O": [[3.414, 6.289, 9.432], [9.306, 2.472, 8.806], [2.799, 0.899, 7.327], [1.279, 4.216, 3.566], [3.915, 8.23, 1.303], [0.15, 10.402, 7.565], [2.905, 2.146, 2.614], [1.214, 8.005, 8.685], [2.806, 10.211, 10.018], [8.036, 6.917, 4.81], [10.027, 4.637, 5.393], [8.813, 7.67, 7.653], [1.654, 2.45, 10.157], [7.795, 0.158, 8.484], [0.491, 0.449, 4.684], [3.444, 8.458, 6.898], [8.871, 7.139, 0.108], [4.423, 3.242, 0.312], [7.619, 1.617, 0.722], [9.682, 9.212, 2.78], [1.682, 0.092, 1.674], [8.505, 9.894, 5.17], [2.188, 5.321, 1.157], [9.805, 4.089, 1.032], [1.226, 8.081, 1.196], [5.851, 2.001, 3.198], [6.972, 6.913, 2.135], [6.139, 8.216, 6.765], [0.266, 5.21, 8.938], [4.878, 4.978, 2.741], [3.484, 3.38, 5.065], [9.843, 1.76, 2.905], [5.601, 8.547, 3.923], [7.183, 4.427, 0.048], [7.306, 9.735, 1.732], [5.323, 0.747, 5.939], [3.738, 3.497, 7.993], [6.197, 4.727, 5.416], [10.027, 10.35, 10.565], [2.512, 5.648, 6.467], [7.748, 4.089, 2.951], [5.892, 8.48, 9.783], [10.115, 6.232, 2.854], [0.797, 2.911, 6.881], [8.338, 4.987, 8.01], [3.302, 10.273, 4.245], [0.418, 7.891, 5.542], [8.229, 2.234, 5.692], [6.223, 2.396, 8.496], [2.738, 7.258, 3.656], [5.068, 0.517, 0.416], [5.612, 5.589, 7.889]], "Zn": [[6.899, 3.039, 4.612], [9.339, 6.357, 9.105], [6.224, 0.573, 1.973], [2.592, 7.034, 0.284], [10.081, 7.741, 1.521], [1.517, 4.15, 5.53], [2.06, 2.578, 8.294], [1.795, 6.19, 8.199], [4.507, 9.463, 10.646], [10.486, 9.381, 4.547], [7.82, 1.94, 7.49], [6.699, 4.269, 8.892], [2.33, 7.325, 5.568], [4.061, 4.449, 9.639], [9.28, 1.036, 4.73], [7.19, 8.134, 0.435], [3.187, 4.04, 3.032], [9.958, 6.462, 4.859], [8.335, 5.565, 1.235], [8.675, 3.032, 10.544], [1.357, 6.071, 2.775], [6.91, 5.618, 3.794], [4.636, 1.825, 7.417], [1.124, 1.374, 3.044], [1.065, 9.734, 0.106], [9.906, 3.927, 7.378], [10.565, 8.404, 7.397], [1.022, 1.063, 6.377], [6.537, 1.009, 9.859], [4.349, 4.589, 6.396], [9.784, 0.588, 8.945]]}}, "structure_relaxed_by_dft": {"cubic_cell_side_angstrom": 10.686, "positions_angstrom": {"In": [[2.496, 9.154, 2.656], [7.65, 8.585, 3.535], [7.283, 6.166, 6.624], [9.102, 0.264, 1.546], [4.035, 1.537, 4.342], [0.867, 4.254, 0.025], [4.807, 7.422, 8.279], [6.031, 3.499, 1.588], [3.124, 1.471, 0.57], [9.845, 3.945, 3.26], [2.216, 9.749, 8.054], [4.793, 7.018, 2.695], [7.755, 9.374, 7.081], [4.767, 9.447, 5.553]], "O": [[3.408, 6.269, 9.407], [9.285, 2.459, 8.768], [2.795, 0.902, 7.3], [1.267, 4.2, 3.541], [3.898, 8.223, 1.295], [0.151, 10.364, 7.534], [2.898, 2.136, 2.601], [1.222, 7.989, 8.693], [2.8, 10.203, 9.98], [8.007, 6.902, 4.794], [9.97, 4.624, 5.366], [8.78, 7.631, 7.631], [1.623, 2.425, 10.138], [7.762, 0.141, 8.473], [0.496, 0.444, 4.656], [3.43, 8.442, 6.876], [8.842, 7.124, 0.095], [4.395, 3.221, 0.338], [7.602, 1.631, 0.731], [9.654, 9.191, 2.773], [1.656, 0.086, 1.661], [8.474, 9.869, 5.156], [2.227, 5.291, 1.177], [9.779, 4.086, 1.028], [1.222, 8.039, 1.211], [5.829, 1.988, 3.202], [6.953, 6.902, 2.122], [6.114, 8.179, 6.734], [0.283, 5.196, 8.935], [4.887, 4.966, 2.73], [3.473, 3.382, 5.05], [9.8, 1.767, 2.897], [5.583, 8.521, 3.906], [7.15, 4.426, 0.053], [7.291, 9.708, 1.716], [5.328, 0.754, 5.92], [3.72, 3.497, 7.989], [6.182, 4.706, 5.409], [9.981, 10.288, 10.525], [2.517, 5.631, 6.447], [7.721, 4.065, 2.943], [5.882, 8.458, 9.719], [10.069, 6.217, 2.842], [0.794, 2.903, 6.844], [8.314, 4.95, 7.986], [3.297, 10.247, 4.238], [0.427, 7.869, 5.54], [8.236, 2.256, 5.698], [6.191, 2.378, 8.489], [2.737, 7.242, 3.642], [5.051, 0.516, 0.426], [5.601, 5.569, 7.871]], "Zn": [[6.874, 3.017, 4.613], [9.315, 6.31, 9.083], [6.195, 0.555, 1.989], [2.583, 7.019, 0.276], [10.037, 7.726, 1.506], [1.542, 4.123, 5.497], [2.036, 2.594, 8.275], [1.791, 6.16, 8.171], [4.501, 9.434, 10.596], [10.448, 9.35, 4.545], [7.778, 1.911, 7.473], [6.67, 4.249, 8.869], [2.338, 7.305, 5.548], [4.05, 4.435, 9.64], [9.244, 1.034, 4.713], [7.168, 8.126, 0.411], [3.171, 4.048, 2.949], [9.928, 6.456, 4.851], [8.306, 5.556, 1.24], [8.652, 3.04, 10.496], [1.344, 6.076, 2.767], [6.88, 5.597, 3.777], [4.613, 1.819, 7.412], [1.113, 1.388, 3.024], [1.06, 9.677, 0.084], [9.842, 3.882, 7.295], [10.531, 8.363, 7.398], [1.023, 1.062, 6.343], [6.527, 0.984, 9.847], [4.349, 4.577, 6.387], [9.764, 0.587, 8.917]]}}, "run_times": ["r²SCAN response to a field in our DFT code, 4 runs (97 to 99 atoms): 28 to 33 s each on one H100."]}